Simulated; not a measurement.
{"conductor": "MoP (WC type)", "boundary": "(41-54) twin boundary", "disorientation_deg": 77, "series": ["The resistance of grain boundaries in MoP (WC type): twins by 180° about the boundary's normal", "The resistance of the (41-54) twin boundary in WC type conductors"], "method": "Landauer transmission at zero bias between two semi-infinite perfect crystals, from plane-wave PAW DFT in our DFT code, in r²SCAN, PBEsol and LAK (the meta-GGA of Lebeda, Aschebrock and Kümmel), all on one structure. The junction's potential comes from a slab of 198 atoms, with about 15 Å or more of each crystal, k-points that span 57 Å or more, Fermi–Dirac occupations at 300 K and no search for lower electronic states. Each crystal's potential comes from a bulk run of its own. The plane waves fade out smoothly around 450 eV in r²SCAN, 300 eV in PBEsol and 570 eV in LAK. The conductance per area, G, is averaged over the electrons' energies at 300 K, with the atoms at rest, and is summed over 339 inequivalent k-points in r²SCAN, which the program refined. With G₁ and G₂ the perfect crystals' ballistic conductances, the specific resistance is 1/G − (1/G₁ + 1/G₂)/2, a formula that takes the arriving electrons' directions to be randomised. 1 fΩ m² is 10⁻¹⁵ Ω m². In r²SCAN, PBEsol and LAK we left out the program's second self-consistent run, at 300 K and on refined k-points.", "structure_found_by": "The clean boundary is flat, ordered and at 0 K. 441 trials on interatomic potentials, ranked by the learned potential PET-MAD, proposed its forms, at the crystal's own composition. r²SCAN relaxed the best in a periodic bicrystal, whose boundaries are about 12 Å apart, and this is the lowest that ended soundly, or the simplest that ties with it. It was then set between two perfect crystals at r²SCAN's lattice, which were held at the offset of that bicrystal's grains, and r²SCAN relaxed the 18 Å between them again, in a slab with about 7 Å or more of each.", "tests": "On 15 ordered grain boundaries in 11 conductors, 25 Å of each crystal in the slab changed the resistance by at most 0.5%. Relaxing a region about 10 Å thicker around each of those boundaries changed its resistance by at most 2%. As a second code, SIESTA with TBtrans repeated 200 of our smaller ordered boundaries in PBEsol, on the same structures and by the same formula. Of those, 95 had a guest, and 183 were drawn at random. It gave no result on 2 more. Our DFT code's whole resistance differed from SIESTA's by a median 1.3%, and by at most 20%.", "lab_check": "We found no usable measurement of the resistance of a boundary or fault in such a compound. On elemental metals' clean boundaries this method missed its lab check, as in earlier studies, since real polycrystals resisted up to several times as much.", "results": {"r²SCAN": {"specific_resistance_fOhm_m2": 1.67, "conductance_per_fOhm_m2": 0.3171, "perfect_crystal's_ballistic_conductance_per_fOhm_m2": 0.674, "percent_of_channels_reflected": 52.9, "program's_estimate_of_the_k_sum's_error_in_the_conductance_percent": 0.8}, "PBEsol": {"specific_resistance_fOhm_m2": 1.62, "conductance_per_fOhm_m2": 0.326, "perfect_crystal's_ballistic_conductance_per_fOhm_m2": 0.691, "percent_of_channels_reflected": 52.8, "program's_estimate_of_the_k_sum's_error_in_the_conductance_percent": 0.7}, "LAK": {"specific_resistance_fOhm_m2": 1.73, "conductance_per_fOhm_m2": 0.3082, "perfect_crystal's_ballistic_conductance_per_fOhm_m2": 0.659, "percent_of_channels_reflected": 53.2, "program's_estimate_of_the_k_sum's_error_in_the_conductance_percent": 0.7}}, "range_across_methods_as_percent_of_their_mean": 6.4, "resistivity_that_one_such_boundary_across_a_line_every_10_nm_would_add_uOhm_cm": {"r²SCAN": 16.7, "PBEsol": 16.2, "LAK": 17.3}, "copper_calculated_likewise": {"boundary": "Σ5 (210)[001] symmetric tilt boundary", "specific_resistance_fOhm_m2": {"r²SCAN": 0.142, "PBEsol": 0.14, "LAK": 0.146}, "this_boundary's_over_that": {"r²SCAN": 12, "PBEsol": 12, "LAK": 12}}, "the_boundary": {"about": "In r²SCAN, for the clean boundary in the periodic bicrystal. A bond joins unlike atoms within 3.07 Å. An atom is disturbed if its neighbours lie, as a root mean square, over a tenth of the shortest bond from their places in either grain.", "lattice_constants_A": [3.235, 3.235, 3.181], "energy_J_m2": 1.829, "excess_volume_A3_per_A2": 0.25, "repeat's_area_A2": 59.5, "the_boundary's_plane_is": "no mirror or glide plane", "disturbed_atoms_per_nm2": 33.6, "net_bonds_missing_per_nm2": 6.7, "shortest_distances_A": {"bicrystal": {"Mo–Mo": 2.82, "Mo–P": 2.34, "P–P": 2.22}, "bulk": {"Mo–Mo": 3.18, "Mo–P": 2.45, "P–P": 3.18}}}, "its_electrons": {"method": "r²SCAN", "percent_reflected_at_0.15_eV_below_the_Fermi_level_at_it_and_0.15_eV_above": [54, 53, 53], "least_and_most_Bader_charge_e": {"between_the_crystals": {"P": [-0.88, -0.54], "Mo": [0.62, 0.86]}, "in_the_lower_crystal": {"P": -0.81, "Mo": 0.81}}}, "structure": {"repeat_in_the_plane_A": [[4.5373, 0.0, 0.0], [2.1543, 13.1115, 0.0]], "lower_crystal": {"fills_the_heights_below_A": 3.074, "vectors_A": [[4.5373, 0.0, 0.0], [2.1543, 13.1115, 0.0], [-1.1534, 2.9835, 0.4847]], "atoms_A": [["Mo", 3.976, 7.724, 6.225], ["P", 2.86, 8.732, 8.164]]}, "atoms_between_A": [["P", 5.089, 5.127, 3.315], ["Mo", 3.977, 2.94, 3.318], ["P", 3.938, 8.11, 3.805], ["Mo", 2.82, 5.931, 3.805], ["P", 2.791, 11.085, 4.287], ["Mo", 1.669, 8.907, 4.296], ["P", 4.012, 0.96, 4.76], ["Mo", 5.059, 11.874, 4.77], ["P", 2.851, 3.957, 5.245], ["Mo", 1.744, 1.761, 5.247], ["P", 1.701, 6.939, 5.757], ["Mo", 5.12, 4.763, 5.741], ["Mo", 3.968, 7.735, 6.238], ["P", 5.102, 9.9, 6.258], ["P", 3.945, 12.878, 6.694], ["Mo", 2.834, 10.686, 6.718], ["P", 0.619, 2.777, 7.167], ["Mo", 4.059, 0.561, 7.166], ["Mo", 2.885, 3.594, 7.648], ["P", 4.009, 5.779, 7.696], ["Mo", 1.737, 6.583, 8.192], ["P", 2.888, 8.731, 8.23], ["P", 6.273, 11.694, 8.636], ["Mo", 5.15, 9.524, 8.705], ["P", 2.914, 1.6, 9.03], ["Mo", 4.0, 12.485, 9.1], ["Mo", 0.629, 2.406, 9.558], ["P", 1.763, 4.597, 9.587], ["Mo", 4.038, 5.372, 10.107], ["P", 5.213, 7.547, 10.226], ["P", 4.058, 10.541, 10.685], ["Mo", 2.932, 8.369, 10.694], ["P", 0.647, 0.373, 10.945], ["Mo", 6.313, 11.299, 11.107], ["Mo", 2.864, 1.252, 11.379], ["P", 3.977, 3.388, 11.51], ["Mo", 1.746, 4.099, 11.934], ["P", 2.646, 6.34, 12.034], ["P", 5.996, 12.81, 12.958], ["Mo", 0.57, 1.751, 13.004], ["P", 2.676, 9.782, 13.012], ["Mo", 3.761, 12.038, 13.31], ["Mo", 4.933, 9.068, 13.643], ["P", 4.038, 6.845, 13.689], ["P", 5.08, 3.865, 14.209], ["Mo", 1.658, 5.979, 14.27], ["Mo", 2.806, 3.048, 14.748], ["P", 1.691, 0.843, 14.844], ["P", 4.932, 10.949, 15.168], ["Mo", 3.933, 0.032, 15.302], ["P", 1.567, 8.024, 15.601], ["Mo", 2.683, 10.188, 15.615], ["Mo", 3.865, 7.195, 16.125], ["P", 2.758, 4.987, 16.186], ["Mo", 5.028, 4.209, 16.684], ["P", 3.917, 2.045, 16.697], ["P", 2.679, 12.113, 17.17], ["Mo", 1.634, 1.223, 17.202], ["P", 3.806, 9.163, 17.586], ["Mo", 4.934, 11.333, 17.621], ["Mo", 1.55, 8.379, 18.078], ["P", 4.979, 6.202, 18.094], ["P", 1.594, 3.22, 18.615], ["Mo", 2.718, 5.399, 18.597], ["P", 2.763, 0.205, 19.097], ["Mo", 3.864, 2.409, 19.103], ["P", 6.053, 10.335, 19.559], ["Mo", 2.642, 12.52, 19.572], ["P", 2.667, 7.373, 20.04], ["Mo", 3.786, 9.548, 20.039], ["P", 3.825, 4.391, 20.539], ["Mo", 4.942, 6.572, 20.531], ["P", 0.449, 1.395, 21.026], ["Mo", 1.556, 3.584, 21.03]], "upper_crystal": {"fills_the_heights_above_A": 21.263, "vectors_A": [[-4.5373, 0.0, 0.0], [-2.1543, -13.1115, 0.0], [1.1534, -2.9835, 0.4847]], "atoms_A": [["Mo", 2.716, 5.387, 18.597], ["P", 3.831, 4.379, 20.536]]}}, "run_times": ["r²SCAN relaxation between two leads, in our DFT code (130 atoms): 174 s on 32 vCPUs (AMD EPYC).", "r²SCAN transmission in our DFT code (198 atoms): 196 s on one H100.", "PBEsol transmission in our DFT code (198 atoms): 155 s on one H100.", "LAK transmission in our DFT code (198 atoms): 257 s on one H100."]}